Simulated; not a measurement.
{"material": "amorphous SiO₂/largely crystalline HfO₂ with an oxide layer of 75% Ta and 25% Li", "family": "dipole layers between amorphous silica and largely crystalline hafnia", "design": {"dopant": "Li", "codopant": "Ta", "share": 75}, "added_cations_1e14_per_cm2": {"Li": 1.81, "Ta": 5.44}, "method": "Learned potentials made this structure. NEP89 quenched the two films, and PET-MAD relaxed them, and then, with every mass set to 25 u, melted the middle of the stack at 5000 K, held it at 3200 K for 4.5 ps, cooled it to 1400 K in 9 ps and then to 100 K, and relaxed it. r²SCAN at 500 eV (PAW, Γ point, dipole correction) then relaxed it for up to 12 steps, towards 0.12 eV/Å. Atoms tagged 0 stayed where the potentials put them, and those tagged 2 moved as one body. The undoped stacks' and crystalline oxides' values were calculated beforehand in the DFT code, with the same PAW files. A threshold shift is the vacuum step of a blank, which is the same stack with a layer of HfO₂, less this stack's.", "check_against_measurements": "This method missed its check: for six elements, differences between mean shifts were 0.32 V off, where 0.25 was allowed and predicting no change gives 0.44. That supports a large change's direction, and not its size. The other quantities are unchecked. No measured shift was compared for Li.", "limits": "There is no silicon channel, gate metal or fixed charge, and the layer was put at the interface by hand. The potentials have no explicit long-range electrostatics. PET-MAD's energies favour large dipoles more than r²SCAN's do, so it probably exaggerates differences between layers. The slab's free faces can set its gap. The melt's height is fixed by an assumed volume for each oxide, which the added thickness mostly repeats.", "note": "This is one small glass. Its step scatters from glass to glass by 0.6 to 1.2 V, depending on the layer, so only the mean of many is a prediction. A state's shares are as the DFT code divides it among the atoms, and another division would give other shares.", "zero_of_the_shifts": "The blank only adds HfO₂ to HfO₂, which should shift nothing, yet its vacuum step lies 0.26 ± 0.05 V from that of the stack with no layer, for an unknown cause. So the zero of these shifts is unsure by about that much, and those from the blank were mostly more negative than the measured ones.", "threshold_shift_of_all_cells_V": {"mean": -0.517, "standard_error": 0.08, "cells": 126, "mean_from_the_stack_with_no_layer": -0.257}, "r2SCAN": {"vacuum_step_hafnia_less_silica_eV": -1.556, "slab_gap_eV": 3.563, "highest_filled_state_shares": {"O": 0.94, "Si": 0.05, "Hf": 0.0, "Li": 0.02, "Ta": 0.0}, "lowest_empty_state_shares": {"O": 0.34, "Si": 0.0, "Hf": 0.1, "Li": 0.0, "Ta": 0.55}, "threshold_shift_V": 0.191, "largest_force_left_eV_per_angstrom": 0.093, "dopants": {"Li": {"effective_coordination_number": 2.01, "oxygen_bond_angstrom": 1.778, "share_of_its_oxygens_on_Si": 0.5, "share_of_its_oxygens_on_Hf": 0.0}, "Ta": {"effective_coordination_number": 4.82, "oxygen_bond_angstrom": 1.935, "share_of_its_oxygens_on_Si": 0.19, "share_of_its_oxygens_on_Hf": 0.63}}, "Si_O_Si_bridges": 44, "oxygens_on_one_Si": 8, "O_O_bonds": 0}, "structure_from_the_learned_potentials": {"cell_angstrom": [10.5, 10.5, 29.0], "elements": "O O O O O Si Si O Si Si Si Si O O O O O O Si O O O Si O Si Si O Si Si O O O O O O Si O O O O Si O O O O Si Si Si O O O Si Si Si O O O O O O O Si O O O Si O O Si Si O O Hf O O O Hf Hf O O O O Hf O O Hf O O Hf O Hf O O O Hf O O O O O Hf Hf O O O O O O O Hf O O O O O O O Hf Hf Hf Hf O O O O O Hf O O Hf Hf O O Hf Hf O O Hf Hf O Hf Hf O O O O O O O O O O Li O Ta Ta O O O O O Ta O Ta Li Ta O Ta", "tags": "000111011101001011000011101100111010001100010100101011000010011110001111122112112121112111222211122221122222211211121122211122222212112112111221111111111111111111111111", "positions_angstrom": [[0.65, 7.372, 8.502], [7.923, 1.244, 8.731], [8.606, 9.774, 5.718], [2.237, 2.903, 13.201], [3.127, 10.036, 10.43], [7.952, 6.578, 9.835], [7.054, 9.508, 6.161], [6.512, 6.328, 10.609], [8.414, 2.788, 9.077], [5.056, 5.947, 11.226], [3.577, 5.791, 7.093], [4.092, 9.657, 13.473], [9.646, 9.429, 8.026], [1.666, 3.479, 5.166], [8.802, 7.971, 10.032], [0.365, 2.667, 7.264], [9.79, 4.429, 12.205], [3.686, 6.804, 10.648], [6.63, 6.561, 6.896], [2.725, 1.775, 6.788], [2.504, 6.864, 6.494], [7.392, 6.573, 8.341], [2.501, 1.501, 12.42], [1.294, 1.133, 11.393], [7.26, 2.6, 11.834], [6.426, 0.661, 8.468], [5.504, 0.381, 9.729], [10.229, 4.478, 10.65], [10.016, 9.482, 6.458], [9.395, 3.806, 5.394], [9.888, 3.112, 9.766], [9.142, 5.504, 9.986], [4.959, 9.702, 12.087], [0.58, 0.2, 6.275], [8.399, 6.525, 18.446], [1.262, 1.297, 7.277], [8.175, 3.65, 7.706], [7.003, 2.709, 5.467], [7.39, 3.13, 10.296], [4.226, 4.573, 10.764], [0.353, 3.848, 6.118], [1.536, 0.612, 8.706], [5.041, 6.431, 7.185], [3.845, 1.764, 11.553], [3.737, 4.37, 6.347], [4.104, 6.578, 13.937], [5.783, 1.675, 5.776], [3.136, 2.977, 5.782], [6.245, 1.378, 11.936], [4.432, 2.27, 5.049], [2.855, 0.195, 13.367], [7.929, 3.869, 6.12], [2.886, 5.384, 10.134], [1.648, 0.023, 10.21], [6.676, 9.743, 7.734], [6.801, 7.912, 5.991], [5.627, 1.62, 7.411], [6.175, 0.134, 5.335], [5.241, 6.367, 12.774], [0.434, 5.36, 6.734], [0.163, 8.031, 6.041], [10.155, 8.491, 9.242], [0.515, 9.329, 10.316], [6.877, 4.016, 12.577], [3.622, 8.14, 13.809], [0.928, 6.899, 6.947], [2.892, 5.455, 8.525], [7.207, 5.324, 6.009], [4.958, 0.641, 11.217], [2.809, 4.06, 14.179], [1.355, 4.929, 10.537], [2.948, 5.517, 13.448], [0.184, 4.694, 16.386], [1.475, 0.166, 21.938], [10.219, 8.271, 23.948], [6.73, 6.576, 20.305], [4.886, 0.284, 19.906], [3.222, 1.582, 22.421], [0.945, 3.978, 18.089], [10.196, 1.235, 20.305], [6.724, 0.212, 23.893], [8.725, 8.896, 18.072], [10.22, 6.831, 22.424], [7.094, 5.216, 14.994], [5.024, 6.887, 18.388], [8.435, 5.082, 19.856], [4.971, 7.945, 22.134], [1.154, 1.094, 18.228], [1.461, 10.37, 19.819], [3.283, 6.594, 20.326], [4.972, 9.418, 23.523], [8.482, 5.417, 21.939], [3.221, 0.213, 23.894], [8.468, 7.943, 22.137], [10.119, 2.511, 18.685], [3.337, 4.1, 19.763], [5.084, 10.195, 14.653], [6.718, 8.271, 23.951], [4.971, 2.697, 22.131], [6.723, 5.462, 23.893], [4.972, 4.168, 23.522], [1.581, 4.97, 19.84], [0.601, 1.159, 14.404], [10.224, 5.462, 23.898], [3.222, 5.463, 23.896], [3.222, 8.273, 23.949], [8.483, 0.165, 21.939], [1.474, 5.415, 21.939], [10.224, 0.211, 23.896], [3.148, 7.733, 18.597], [10.354, 2.384, 16.466], [8.472, 2.694, 22.136], [1.634, 6.416, 18.413], [10.167, 9.216, 20.025], [1.354, 8.837, 18.334], [1.471, 7.944, 22.138], [9.444, 4.158, 14.804], [6.83, 7.784, 18.568], [3.22, 6.833, 22.423], [6.719, 6.832, 22.424], [1.472, 9.418, 23.524], [5.418, 4.388, 17.759], [6.666, 1.381, 20.232], [2.976, 0.695, 16.185], [4.976, 0.17, 21.938], [10.224, 3.021, 23.945], [8.472, 9.417, 23.523], [6.72, 3.022, 23.947], [1.474, 2.694, 22.134], [1.474, 4.167, 23.523], [8.484, 10.367, 19.828], [3.224, 3.022, 23.948], [3.18, 1.251, 20.32], [4.965, 5.228, 19.75], [6.721, 1.584, 22.423], [8.548, 3.782, 18.158], [3.401, 9.338, 19.763], [8.475, 4.167, 23.523], [6.795, 2.645, 18.285], [6.635, 9.344, 19.775], [9.403, 2.115, 14.42], [10.223, 1.581, 22.422], [4.973, 5.418, 21.937], [6.67, 4.006, 19.895], [5.222, 1.039, 17.984], [8.424, 1.192, 18.29], [1.777, 4.356, 15.382], [3.883, 8.844, 17.016], [8.321, 6.689, 12.768], [4.252, 3.571, 14.793], [8.361, 8.533, 14.909], [6.516, 9.366, 16.912], [8.258, 8.437, 13.093], [4.616, 6.141, 15.393], [8.382, 9.709, 16.202], [1.072, 0.823, 16.233], [10.179, 3.948, 20.192], [8.574, 2.08, 12.643], [10.292, 6.618, 16.809], [8.21, 0.816, 15.265], [10.269, 6.543, 20.147], [5.633, 4.396, 15.846], [10.403, 9.902, 16.33], [10.33, 7.575, 18.5], [4.004, 8.589, 10.642], [8.269, 5.045, 13.396], [6.584, 2.79, 16.248], [4.722, 10.339, 16.499]]}, "structure_after_r2SCAN": {"cell_angstrom": [10.5, 10.5, 29.0], "elements": "O O O O O Si Si O Si Si Si Si O O O O O O Si O O O Si O Si Si O Si Si O O O O O O Si O O O O Si O O O O Si Si Si O O O Si Si Si O O O O O O O Si O O O Si O O Si Si O O Hf O O O Hf Hf O O O O Hf O O Hf O O Hf O Hf O O O Hf O O O O O Hf Hf O O O O O O O Hf O O O O O O O Hf Hf Hf Hf O O O O O Hf O O Hf Hf O O Hf Hf O O Hf Hf O Hf Hf O O O O O O O O O O Li O Ta Ta O O O O O Ta O Ta Li Ta O Ta", "tags": "000111011101001011000011101100111010001100010100101011000010011110001111122112112121112111222211122221122222211211121122211122222212112112111221111111111111111111111111", "positions_angstrom": [[0.65, 7.372, 8.502], [7.923, 1.244, 8.731], [8.606, 9.774, 5.718], [2.205, 2.789, 13.254], [3.078, 9.905, 10.412], [7.964, 6.559, 9.823], [7.054, 9.508, 6.161], [6.545, 6.34, 10.637], [8.429, 2.782, 9.067], [5.097, 5.898, 11.247], [3.577, 5.791, 7.093], [4.048, 9.564, 13.486], [9.646, 9.429, 8.026], [1.666, 3.479, 5.166], [8.802, 7.948, 10.03], [0.365, 2.667, 7.264], [9.828, 4.436, 12.167], [3.735, 6.776, 10.651], [6.63, 6.561, 6.896], [2.725, 1.775, 6.788], [2.504, 6.864, 6.494], [7.392, 6.573, 8.341], [2.498, 1.415, 12.427], [1.312, 1.099, 11.372], [7.205, 2.701, 11.848], [6.426, 0.661, 8.468], [5.541, 0.366, 9.771], [10.265, 4.475, 10.618], [10.016, 9.482, 6.458], [9.395, 3.806, 5.394], [9.902, 3.102, 9.752], [9.157, 5.485, 9.952], [4.982, 9.691, 12.138], [0.58, 0.2, 6.275], [8.231, 6.35, 18.552], [1.262, 1.297, 7.277], [8.175, 3.65, 7.706], [7.003, 2.709, 5.467], [7.412, 3.116, 10.294], [4.256, 4.537, 10.754], [0.353, 3.848, 6.118], [1.536, 0.612, 8.706], [5.041, 6.431, 7.185], [3.873, 1.678, 11.604], [3.737, 4.37, 6.347], [4.106, 6.474, 13.964], [5.783, 1.675, 5.776], [3.136, 2.977, 5.782], [6.314, 1.388, 11.98], [4.432, 2.27, 5.049], [2.798, 0.087, 13.359], [7.929, 3.869, 6.12], [2.924, 5.369, 10.13], [1.638, -0.026, 10.195], [6.676, 9.743, 7.734], [6.801, 7.912, 5.991], [5.627, 1.62, 7.411], [6.175, 0.134, 5.335], [5.229, 6.318, 12.796], [0.434, 5.36, 6.734], [0.163, 8.031, 6.041], [10.143, 8.481, 9.236], [0.462, 9.334, 10.318], [6.774, 4.154, 12.449], [3.608, 8.036, 13.828], [0.928, 6.899, 6.947], [2.892, 5.455, 8.525], [7.207, 5.324, 6.009], [5.048, 0.624, 11.286], [2.79, 3.94, 14.23], [1.389, 4.918, 10.527], [2.944, 5.401, 13.509], [0.199, 4.605, 16.463], [1.291, -0.016, 22.034], [10.035, 8.089, 24.044], [6.557, 6.404, 20.397], [4.702, 0.1, 20.004], [3.038, 1.401, 22.517], [0.793, 3.812, 18.194], [10.006, 1.078, 20.397], [6.54, 0.031, 23.989], [8.56, 8.734, 18.189], [10.036, 6.649, 22.52], [7.081, 4.852, 15.012], [4.853, 6.737, 18.489], [8.241, 4.896, 19.957], [4.787, 7.764, 22.23], [0.964, 0.921, 18.318], [1.282, 10.199, 19.913], [3.068, 6.428, 20.407], [4.788, 9.237, 23.619], [8.298, 5.236, 22.034], [3.037, 0.032, 23.99], [8.284, 7.762, 22.232], [9.945, 2.364, 18.779], [3.175, 3.94, 19.837], [4.967, 10.096, 14.734], [6.534, 8.09, 24.047], [4.787, 2.515, 22.227], [6.539, 5.28, 23.989], [4.788, 3.987, 23.618], [1.424, 4.824, 19.925], [0.436, 1.047, 14.505], [10.04, 5.281, 23.994], [3.038, 5.282, 23.992], [3.038, 8.092, 24.045], [8.298, -0.016, 22.034], [1.29, 5.234, 22.035], [10.04, 0.03, 23.992], [2.976, 7.568, 18.661], [10.209, 2.273, 16.573], [8.288, 2.513, 22.232], [1.492, 6.222, 18.428], [9.996, 9.058, 20.143], [1.177, 8.661, 18.448], [1.287, 7.762, 22.234], [9.505, 4.103, 14.867], [6.659, 7.619, 18.668], [3.036, 6.652, 22.519], [6.535, 6.651, 22.52], [1.288, 9.237, 23.62], [5.338, 4.268, 17.834], [6.486, 1.203, 20.321], [2.803, 0.501, 16.262], [4.792, -0.012, 22.034], [10.039, 2.84, 24.041], [8.288, 9.236, 23.619], [6.536, 2.841, 24.043], [1.29, 2.512, 22.23], [1.29, 3.986, 23.619], [8.314, 10.2, 19.925], [3.04, 2.84, 24.044], [2.998, 1.072, 20.417], [4.801, 5.06, 19.829], [6.537, 1.403, 22.518], [8.34, 3.582, 18.31], [3.234, 9.165, 19.835], [8.291, 3.986, 23.619], [6.599, 2.462, 18.396], [6.461, 9.169, 19.874], [9.268, 2.037, 14.635], [10.039, 1.399, 22.518], [4.789, 5.237, 22.033], [6.472, 3.833, 20.03], [5.013, 0.842, 18.086], [8.25, 0.991, 18.353], [1.805, 4.228, 15.481], [3.706, 8.649, 17.052], [8.359, 6.576, 12.984], [4.227, 3.414, 14.814], [8.176, 8.364, 15.09], [6.343, 9.21, 17.023], [8.2, 8.308, 13.286], [4.65, 6.005, 15.408], [8.219, 9.584, 16.336], [0.919, 0.665, 16.326], [10.009, 3.791, 20.29], [8.449, 2.376, 12.868], [10.132, 6.493, 16.882], [8.065, 0.654, 15.33], [10.137, 6.381, 20.223], [5.579, 4.22, 15.902], [10.25, 9.744, 16.426], [10.154, 7.403, 18.578], [4.134, 8.566, 10.421], [8.316, 4.877, 13.397], [6.408, 2.549, 16.374], [4.567, 10.152, 16.575]]}, "run_times": ["melt and quench of 2 cells with the learned potential PET-MAD, 64 runs (168 atoms): 2,199 to 11,601 s each on 4 vCPUs (AMD EPYC, Intel Xeon).", "r²SCAN relaxation, 127 runs (168 atoms): 124 to 690 s each on 16 vCPUs (AMD EPYC, Intel Xeon).", "HSE06 single point, 4 runs (168 atoms): 436 to 1,161 s each on 16 vCPUs (AMD EPYC, Intel Xeon)."]}